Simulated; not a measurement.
{"material": "amorphous Ca₀.₈Ge₀.₂O₁.₂ on SiGe", "family": "amorphous insulators on silicon, germanium and other cubic channels", "design": {"channel": "SiGe", "host": "Ca", "guest": "Ge", "share": 0.2, "nitrogen": 0}, "what": "one periodic stack of amorphous Ca₀.₈Ge₀.₂O₁.₂ and SiGe(001), with two interfaces", "formula": "Ca48Ge56O88Si44", "method": "A stack is periodic, with two abrupt interfaces on SiGe(001), and has no native oxide, interlayer, hydrogen or fixed charge. The insulator has just enough extra anions to take the electrons of the faces' cut bonds. The channel is an unstrained, ordered cell of eight atoms, and not a random alloy. The insulator was melted and quenched between the faces by the learned potential PET-MAD, with every mass set to 25 u, under restraints that keep the channel whole, its back bonds free of anions, the anions apart and the film unpolarised. Then r²SCAN relaxed it for up to about eight steps at one k-point, with the channel's inner planes held, and lined up the two sides by the potentials at their atoms. The insulator's edges are medians over 6 cells of the glass alone, which PET-MAD quenched and r²SCAN relaxed. They are from PBE0 with 1/ε∞ of exact exchange, in one snapshot of PET-MAD's zero-point and 300 K vibrations. The channel's edges are HSE06's at r²SCAN's lattice, with the valence edge raised as spin–orbit coupling raises r²SCAN's. The code is our DFT code, but for the channel's lattice and spin–orbit shift and the glass's ε∞, which are VASP's.", "check_against_measurements": {"summary": "This method failed its check, against internal photoemission from one group on 12 channels and photoemission from seven groups on silicon. Between channels, a change in the insulator's conduction edge over the channel's valence edge was 0.68 eV off (root mean square), where 0.5 was allowed and predicting no change gives 0.70. A change of insulator was 0.69 eV off for electrons, against 0.64, and 0.87 for holes, against 0.92. Without silica, both were about twice as far off as predicting no change. Against internal photoemission, the conduction edges of insulators other than silica lay 0.5 eV too low on silicon, on average, and 0.5 eV too high on germanium. Barriers for holes were 0.7 eV too high on average, and Al₂O₃'s and HfO₂'s on silicon 0.9 to 2.3 eV too high. Nine of the alloy channels weren't compared, SiGe among them. The channel's gap, which the barrier for electrons subtracts, is unchecked, as are the density, the permittivity and the bonds.", "properties": {}}, "caveats": ["The potential feels no long-range field, and it sets where the ions near the interface end up, and so the interface's dipole. Melting eight pairs again in r²SCAN moved their mean barriers by up to 0.7 eV, and the standard errors leave that out.", "A stack has a gap if r²SCAN gives it over 0.3 eV at its one k-point. The others are averaged in, and the mean is unsound if they are the majority.", "By our own rule, a cell is partly crystallised if its cations' strongest Bragg peak is over half a perfect crystal's. Glassy ones have 0.15 to 0.4 of it, and some lie between.", "The hybrid's gaps of these glasses can miss those of real films by about 2 eV either way. Silica's is 9.9 eV against a measured 8.9 (Afanas'ev and Stesmans, 2000)."], "this_stack": {"electron_barrier_ev": 1.031, "hole_barrier_ev": 3.409, "r2scan_gap_at_one_k_point_ev": 1.12}, "mean_of_all_stacks": {"electron_barrier_ev": 1.367, "hole_barrier_ev": 3.074, "percent_with_a_gap": 90.0}, "partly_crystallised": false, "strongest_bragg_peak_of_the_cations": 0.146, "mean_atom_of_the_channel_faces": {"bonds_to_insulator_anions": 2.062, "bonds_to_insulator_cations": 0.0, "bonds_along_the_face": 0.0, "share_with_under_four_bonds": 0.0}, "largest_force_left_ev_angstrom": 0.068, "quench_ps": 13.8, "structure_from_learned_potential": {"lattice_angstrom": [[11.106, 0.0, 0.0], [0.0, 11.106, 0.0], [0.0, 0.0, 35.675]], "sites_fractional": [["Si", 0.9947, 0.9849, 0.3913], ["Ge", 0.2768, 0.2786, 0.3938], ["Si", 0.9898, 0.4827, 0.3865], ["Ge", 0.2608, 0.7686, 0.3812], ["Si", 0.4779, 0.9799, 0.3908], ["Ge", 0.7703, 0.2647, 0.3894], ["Si", 0.4905, 0.4972, 0.3922], ["Ge", 0.7844, 0.7688, 0.3907], ["Si", 0.1303, 0.3755, 0.3508], ["Ge", 0.3823, 0.1287, 0.3527], ["Si", 0.1191, 0.885, 0.3473], ["Ge", 0.3882, 0.6263, 0.3486], ["Si", 0.6219, 0.3801, 0.3529], ["Ge", 0.8876, 0.1237, 0.3517], ["Si", 0.625, 0.8758, 0.3538], ["Ge", 0.8891, 0.6293, 0.3495], ["Si", 0.0079, 0.2504, 0.312], ["Ge", 0.2506, 0.0096, 0.3116], ["Si", 0.0067, 0.7526, 0.3099], ["Ge", 0.2506, 0.5034, 0.3116], ["Si", 0.5057, 0.2521, 0.3127], ["Ge", 0.7485, 0.0026, 0.3135], ["Si", 0.5108, 0.7533, 0.3115], ["Ge", 0.7485, 0.5042, 0.3129], ["Si", 0.1223, 0.125, 0.2724], ["Ge", 0.3778, 0.375, 0.2724], ["Si", 0.1223, 0.625, 0.2724], ["Ge", 0.3778, 0.875, 0.2724], ["Si", 0.6223, 0.125, 0.2724], ["Ge", 0.8778, 0.375, 0.2724], ["Si", 0.6223, 0.625, 0.2724], ["Ge", 0.8778, 0.875, 0.2724], ["Si", 0.0027, 0.0, 0.2335], ["Ge", 0.2472, 0.25, 0.2335], ["Si", 0.0027, 0.5, 0.2335], ["Ge", 0.2472, 0.75, 0.2335], ["Si", 0.5027, 0.0, 0.2335], ["Ge", 0.7472, 0.25, 0.2335], ["Si", 0.5027, 0.5, 0.2335], ["Ge", 0.7472, 0.75, 0.2335], ["Si", 0.1223, 0.375, 0.1946], ["Ge", 0.3778, 0.125, 0.1946], ["Si", 0.1223, 0.875, 0.1946], ["Ge", 0.3778, 0.625, 0.1946], ["Si", 0.6223, 0.375, 0.1946], ["Ge", 0.8778, 0.125, 0.1946], ["Si", 0.6223, 0.875, 0.1946], ["Ge", 0.8778, 0.625, 0.1946], ["Si", 0.0027, 0.25, 0.1557], ["Ge", 0.2472, 0.0, 0.1557], ["Si", 0.0027, 0.75, 0.1557], ["Ge", 0.2472, 0.5, 0.1557], ["Si", 0.5027, 0.25, 0.1557], ["Ge", 0.7472, 0.0, 0.1557], ["Si", 0.5027, 0.75, 0.1557], ["Ge", 0.7472, 0.5, 0.1557], ["Si", 0.1223, 0.125, 0.1167], ["Ge", 0.3778, 0.375, 0.1167], ["Si", 0.1223, 0.625, 0.1167], ["Ge", 0.3778, 0.875, 0.1167], ["Si", 0.6223, 0.125, 0.1167], ["Ge", 0.8778, 0.375, 0.1167], ["Si", 0.6223, 0.625, 0.1167], ["Ge", 0.8778, 0.875, 0.1167], ["Si", 0.0013, 0.001, 0.0761], ["Ge", 0.2505, 0.2451, 0.0766], ["Si", 0.9989, 0.5048, 0.0803], ["Ge", 0.2488, 0.7463, 0.0781], ["Si", 0.5008, 0.9995, 0.0763], ["Ge", 0.7462, 0.2498, 0.0766], ["Si", 0.5002, 0.5015, 0.076], ["Ge", 0.7415, 0.7524, 0.0762], ["Si", 0.1245, 0.3857, 0.0444], ["Ge", 0.3721, 0.1126, 0.0343], ["Si", 0.1148, 0.8622, 0.0386], ["Ge", 0.3934, 0.6458, 0.0377], ["Si", 0.6155, 0.3686, 0.0353], ["Ge", 0.8837, 0.1346, 0.0371], ["Si", 0.6151, 0.8754, 0.0352], ["Ge", 0.8755, 0.6233, 0.0399], ["Si", 0.9981, 0.2868, 0.0035], ["Ge", 0.2487, 0.9593, 0.9953], ["Si", 0.0167, 0.7172, 0.9988], ["Ge", 0.2385, 0.5231, 0.0058], ["Si", 0.5161, 0.216, 0.9955], ["Ge", 0.7412, 0.0186, 0.9986], ["Si", 0.4985, 0.8107, 0.9815], ["Ge", 0.7734, 0.4793, 0.9984], ["O", 0.753, 0.5345, 0.9514], ["Ge", 0.9225, 0.7782, 0.7198], ["Ca", 0.8633, 0.3869, 0.7856], ["O", 0.8095, 0.9736, 0.9561], ["Ca", 0.9021, 0.0176, 0.6506], ["O", 0.7012, 0.6061, 0.6264], ["O", 0.4903, 0.4363, 0.6731], ["O", 0.395, 0.8636, 0.8023], ["O", 0.6729, 0.0162, 0.5174], ["O", 0.2998, 0.8929, 0.4886], ["O", 0.0031, 0.6473, 0.8743], ["Ge", 0.5889, 0.5318, 0.601], ["Ca", 0.7813, 0.7177, 0.5763], ["O", 0.4868, 0.5949, 0.7447], ["O", 0.7902, 0.871, 0.6216], ["O", 0.2852, 0.4568, 0.7128], ["O", 0.9266, 0.1807, 0.8387], ["O", 0.1055, 0.0046, 0.5229], ["Ca", 0.1452, 0.6207, 0.5584], ["O", 0.8101, 0.189, 0.7669], ["Ca", 0.4499, 0.6859, 0.5419], ["Ge", 0.9843, 0.2984, 0.692], ["O", 0.4649, 0.861, 0.6617], ["O", 0.0076, 0.3609, 0.7366], ["O", 0.7685, 0.7811, 0.7068], ["O", 0.7324, 0.3969, 0.8347], ["Ca", 0.4951, 0.2635, 0.6381], ["Ca", 0.8268, 0.3135, 0.6199], ["O", 0.2237, 0.1681, 0.7663], ["O", 0.6765, 0.1523, 0.888], ["Ca", 0.2451, 0.2785, 0.9351], ["Ca", 0.6686, 0.0066, 0.5882], ["O", 0.496, 0.0707, 0.6177], ["O", 0.7387, 0.9719, 0.8209], ["Ca", 0.685, 0.2692, 0.7237], ["O", 0.4569, 0.2553, 0.9555], ["O", 0.6995, 0.7661, 0.887], ["Ca", 0.3184, 0.7692, 0.6221], ["Ge", 0.4449, 0.0164, 0.6611], ["Ca", 0.85, 0.9764, 0.7706], ["O", 0.941, 0.5751, 0.5749], ["Ge", 0.3392, 0.9318, 0.8436], ["Ge", 0.4462, 0.4668, 0.7197], ["Ca", 0.6561, 0.7778, 0.6567], ["Ca", 0.4927, 0.479, 0.96], ["O", 0.7699, 0.2349, 0.4381], ["O", 0.2923, 0.4549, 0.9647], ["Ca", 0.9858, 0.1254, 0.5642], ["O", 0.3552, 0.8419, 0.9826], ["O", 0.2862, 0.2658, 0.6421], ["Ca", 0.9908, 0.593, 0.6411], ["Ca", 0.7271, 0.1724, 0.8265], ["O", 0.8471, 0.226, 0.6807], ["Ca", 0.4, 0.4086, 0.4718], ["O", 0.634, 0.6545, 0.8101], ["Ge", 0.4029, 0.4802, 0.8698], ["Ca", 0.2928, 0.474, 0.6468], ["Ca", 0.7857, 0.9651, 0.8839], ["O", 0.2186, 0.7082, 0.424], ["O", 0.0339, 0.5076, 0.4286], ["O", 0.9529, 0.7443, 0.9588], ["Ca", 0.7755, 0.6132, 0.8539], ["Ge", 0.6519, 0.8609, 0.5185], ["O", 0.562, 0.8934, 0.9494], ["O", 0.5339, 0.4783, 0.8975], ["O", 0.5205, 0.0428, 0.4282], ["O", 0.3748, 0.877, 0.4008], ["O", 0.4626, 0.9142, 0.8748], ["Ca", 0.5857, 0.4558, 0.795], ["O", 0.1796, 0.6214, 0.6223], ["Ge", 0.1891, 0.8679, 0.5224], ["Ca", 0.1534, 0.5381, 0.8496], ["O", 0.0712, 0.4662, 0.5157], ["Ca", 0.1618, 0.9902, 0.7404], ["Ca", 0.5, 0.7347, 0.9018], ["Ca", 0.0978, 0.8069, 0.9098], ["Ca", 0.9276, 0.8323, 0.4708], ["Ca", 0.9227, 0.3646, 0.4586], ["O", 0.9195, 0.3895, 0.8927], ["O", 0.7874, 0.7125, 0.4363], ["O", 0.8909, 0.8886, 0.4048], ["Ca", 0.0507, 0.7807, 0.8147], ["O", 0.3867, 0.3984, 0.4048], ["O", 0.1146, 0.6136, 0.9844], ["O", 0.5478, 0.31, 0.4958], ["O", 0.2016, 0.8594, 0.8554], ["O", 0.7293, 0.4527, 0.748], ["O", 0.4865, 0.3366, 0.7462], ["O", 0.5984, 0.826, 0.5643], ["Ca", 0.6725, 0.3667, 0.5375], ["O", 0.979, 0.9244, 0.7102], ["O", 0.0591, 0.0242, 0.4293], ["O", 0.0024, 0.3981, 0.6543], ["O", 0.8213, 0.4745, 0.5029], ["O", 0.1024, 0.1819, 0.6908], ["O", 0.9009, 0.382, 0.9842], ["O", 0.8962, 0.3219, 0.558], ["Ca", 0.6192, 0.1443, 0.4702], ["Ca", 0.5951, 0.8446, 0.8266], ["O", 0.1694, 0.6293, 0.7929], ["Ca", 0.6965, 0.6489, 0.75], ["O", 0.0434, 0.9826, 0.7898], ["O", 0.558, 0.7712, 0.4906], ["O", 0.2814, 0.3874, 0.8824], ["Ca", 0.7455, 0.7647, 0.9485], ["O", 0.2603, 0.7979, 0.562], ["O", 0.627, 0.1278, 0.9822], ["Ca", 0.2177, 0.061, 0.4639], ["O", 0.3524, 0.6309, 0.8667], ["Ge", 0.003, 0.2894, 0.8655], ["O", 0.0813, 0.2303, 0.9718], ["O", 0.4393, 0.589, 0.606], ["O", 0.1775, 0.9784, 0.9519], ["Ca", 0.6841, 0.6123, 0.4772], ["O", 0.0091, 0.6627, 0.7003], ["O", 0.0851, 0.0894, 0.6175], ["O", 0.3363, 0.5879, 0.4978], ["O", 0.9787, 0.9475, 0.8914], ["O", 0.8793, 0.3873, 0.3951], ["O", 0.5323, 0.5589, 0.431], ["Ge", 0.1877, 0.1449, 0.6489], ["O", 0.4065, 0.441, 0.8216], ["O", 0.099, 0.2025, 0.8935], ["O", 0.528, 0.6776, 0.9641], ["O", 0.6211, 0.562, 0.5523], ["Ca", 0.152, 0.5966, 0.4703], ["O", 0.6225, 0.373, 0.6021], ["Ca", 0.5276, 0.0689, 0.9184], ["Ca", 0.2877, 0.266, 0.8212], ["O", 0.3037, 0.0854, 0.846], ["O", 0.8252, 0.1258, 0.6015], ["O", 0.4965, 0.1305, 0.6918], ["Ca", 0.029, 0.1957, 0.7797], ["Ca", 0.0931, 0.0406, 0.8513], ["Ca", 0.3264, 0.2366, 0.7197], ["Ca", 0.9628, 0.5382, 0.9321], ["Ca", 0.9999, 0.0699, 0.9407], ["Ca", 0.3976, 0.747, 0.455], ["O", 0.0801, 0.3564, 0.8256], ["O", 0.2495, 0.2497, 0.4417], ["O", 0.9016, 0.7532, 0.7689], ["O", 0.0844, 0.7532, 0.508], ["Ca", 0.7114, 0.3494, 0.8964], ["O", 0.2791, 0.026, 0.6689], ["Ge", 0.9333, 0.4639, 0.539], ["Ca", 0.3713, 0.6597, 0.7979], ["Ca", 0.1192, 0.5395, 0.7395], ["O", 0.7928, 0.7855, 0.5148]]}, "structure_after_r2scan": {"lattice_angstrom": [[11.106, 0.0, 0.0], [0.0, 11.106, 0.0], [0.0, 0.0, 35.675]], "sites_fractional": [["Si", 0.9883, 0.9813, 0.3909], ["Ge", 0.272, 0.277, 0.393], ["Si", 0.9872, 0.482, 0.3861], ["Ge", 0.2601, 0.7688, 0.3814], ["Si", 0.4782, 0.9777, 0.39], ["Ge", 0.7685, 0.266, 0.3896], ["Si", 0.4851, 0.4947, 0.3925], ["Ge", 0.7781, 0.7657, 0.3892], ["Si", 0.1276, 0.3744, 0.3506], ["Ge", 0.3814, 0.1281, 0.3528], ["Si", 0.1178, 0.8831, 0.3478], ["Ge", 0.3857, 0.626, 0.349], ["Si", 0.6195, 0.3791, 0.3537], ["Ge", 0.8849, 0.1253, 0.352], ["Si", 0.6221, 0.873, 0.3529], ["Ge", 0.8873, 0.6289, 0.3491], ["Si", 0.0062, 0.2496, 0.3116], ["Ge", 0.2496, 0.0078, 0.3115], ["Si", 0.0056, 0.7521, 0.3096], ["Ge", 0.2496, 0.5018, 0.3114], ["Si", 0.5043, 0.2521, 0.3126], ["Ge", 0.7482, 0.0008, 0.3131], ["Si", 0.5082, 0.7512, 0.3109], ["Ge", 0.7473, 0.5018, 0.3127], ["Si", 0.1223, 0.125, 0.2724], ["Ge", 0.3778, 0.375, 0.2724], ["Si", 0.1223, 0.625, 0.2724], ["Ge", 0.3778, 0.875, 0.2724], ["Si", 0.6223, 0.125, 0.2724], ["Ge", 0.8778, 0.375, 0.2724], ["Si", 0.6223, 0.625, 0.2724], ["Ge", 0.8778, 0.875, 0.2724], ["Si", 0.0027, 0.0, 0.2335], ["Ge", 0.2472, 0.25, 0.2335], ["Si", 0.0027, 0.5, 0.2335], ["Ge", 0.2472, 0.75, 0.2335], ["Si", 0.5027, 0.0, 0.2335], ["Ge", 0.7472, 0.25, 0.2335], ["Si", 0.5027, 0.5, 0.2335], ["Ge", 0.7472, 0.75, 0.2335], ["Si", 0.1223, 0.375, 0.1946], ["Ge", 0.3778, 0.125, 0.1946], ["Si", 0.1223, 0.875, 0.1946], ["Ge", 0.3778, 0.625, 0.1946], ["Si", 0.6223, 0.375, 0.1946], ["Ge", 0.8778, 0.125, 0.1946], ["Si", 0.6223, 0.875, 0.1946], ["Ge", 0.8778, 0.625, 0.1946], ["Si", 0.0027, 0.25, 0.1557], ["Ge", 0.2472, 0.0, 0.1557], ["Si", 0.0027, 0.75, 0.1557], ["Ge", 0.2472, 0.5, 0.1557], ["Si", 0.5027, 0.25, 0.1557], ["Ge", 0.7472, 0.0, 0.1557], ["Si", 0.5027, 0.75, 0.1557], ["Ge", 0.7472, 0.5, 0.1557], ["Si", 0.1223, 0.125, 0.1167], ["Ge", 0.3778, 0.375, 0.1167], ["Si", 0.1223, 0.625, 0.1167], ["Ge", 0.3778, 0.875, 0.1167], ["Si", 0.6223, 0.125, 0.1167], ["Ge", 0.8778, 0.375, 0.1167], ["Si", 0.6223, 0.625, 0.1167], ["Ge", 0.8778, 0.875, 0.1167], ["Si", 0.0021, 0.9998, 0.0765], ["Ge", 0.2512, 0.2447, 0.077], ["Si", 0.0003, 0.5033, 0.0806], ["Ge", 0.2495, 0.745, 0.0783], ["Si", 0.5004, 0.0, 0.0765], ["Ge", 0.7484, 0.2482, 0.0769], ["Si", 0.4997, 0.5009, 0.0765], ["Ge", 0.7428, 0.7513, 0.0767], ["Si", 0.1274, 0.3855, 0.0445], ["Ge", 0.3719, 0.1135, 0.0339], ["Si", 0.1161, 0.8621, 0.039], ["Ge", 0.3969, 0.6465, 0.0378], ["Si", 0.6169, 0.3673, 0.0362], ["Ge", 0.8868, 0.1335, 0.0372], ["Si", 0.6175, 0.8754, 0.0363], ["Ge", 0.8771, 0.6228, 0.0401], ["Si", 0.0013, 0.2859, 0.0044], ["Ge", 0.2502, 0.9561, 0.9955], ["Si", 0.0192, 0.7161, 0.9994], ["Ge", 0.2423, 0.5226, 0.0064], ["Si", 0.5193, 0.2163, 0.9964], ["Ge", 0.7429, 0.0173, 0.9996], ["Si", 0.4985, 0.8062, 0.9846], ["Ge", 0.7749, 0.4761, 0.9997], ["O", 0.7522, 0.5283, 0.9524], ["Ge", 0.9271, 0.7786, 0.7177], ["Ca", 0.8638, 0.384, 0.7881], ["O", 0.8096, 0.9708, 0.9568], ["Ca", 0.9001, 0.0201, 0.6499], ["O", 0.7067, 0.6075, 0.6244], ["O", 0.4947, 0.4339, 0.6742], ["O", 0.4042, 0.8591, 0.8042], ["O", 0.6661, 0.0192, 0.5173], ["O", 0.2985, 0.8968, 0.4895], ["O", 0.0011, 0.6488, 0.8743], ["Ge", 0.5931, 0.5332, 0.5998], ["Ca", 0.786, 0.7214, 0.5745], ["O", 0.4938, 0.5963, 0.7454], ["O", 0.7913, 0.8737, 0.6203], ["O", 0.2896, 0.4632, 0.7134], ["O", 0.93, 0.1817, 0.8389], ["O", 0.1045, 0.0062, 0.5243], ["Ca", 0.1542, 0.6158, 0.5559], ["O", 0.812, 0.1864, 0.7677], ["Ca", 0.4511, 0.688, 0.5418], ["Ge", 0.9834, 0.3004, 0.6923], ["O", 0.4638, 0.8617, 0.6617], ["O", 0.0061, 0.3628, 0.7368], ["O", 0.7743, 0.7716, 0.7042], ["O", 0.7296, 0.3848, 0.8356], ["Ca", 0.4983, 0.264, 0.6379], ["Ca", 0.8281, 0.3155, 0.6196], ["O", 0.2243, 0.1738, 0.7652], ["O", 0.6803, 0.147, 0.8892], ["Ca", 0.2473, 0.2806, 0.9358], ["Ca", 0.6671, 0.0094, 0.587], ["O", 0.495, 0.0713, 0.6178], ["O", 0.7454, 0.9653, 0.822], ["Ca", 0.6876, 0.2701, 0.7248], ["O", 0.4612, 0.2559, 0.9561], ["O", 0.6966, 0.7653, 0.889], ["Ca", 0.3198, 0.7677, 0.6214], ["Ge", 0.4438, 0.0171, 0.6612], ["Ca", 0.8531, 0.9746, 0.7708], ["O", 0.945, 0.5759, 0.5736], ["Ge", 0.3432, 0.9321, 0.8439], ["Ge", 0.4509, 0.4688, 0.7205], ["Ca", 0.6575, 0.7777, 0.6549], ["Ca", 0.4956, 0.4777, 0.9604], ["O", 0.7693, 0.2356, 0.4385], ["O", 0.295, 0.4562, 0.9647], ["Ca", 0.9849, 0.127, 0.5637], ["O", 0.3539, 0.8372, 0.9822], ["O", 0.2882, 0.2676, 0.6436], ["Ca", 0.9963, 0.593, 0.6396], ["Ca", 0.7299, 0.1663, 0.8277], ["O", 0.8463, 0.2283, 0.681], ["Ca", 0.3979, 0.4125, 0.472], ["O", 0.6506, 0.6511, 0.8113], ["Ge", 0.4039, 0.4813, 0.8702], ["Ca", 0.2988, 0.4765, 0.6471], ["Ca", 0.7874, 0.9613, 0.8861], ["O", 0.2185, 0.7107, 0.4248], ["O", 0.0326, 0.5073, 0.4282], ["O", 0.9537, 0.7414, 0.9592], ["Ca", 0.7802, 0.6118, 0.8581], ["Ge", 0.6512, 0.863, 0.5175], ["O", 0.5596, 0.8917, 0.9519], ["O", 0.5348, 0.4743, 0.8975], ["O", 0.5268, 0.0353, 0.4277], ["O", 0.3722, 0.8784, 0.401], ["O", 0.4639, 0.918, 0.8763], ["Ca", 0.5894, 0.4562, 0.7963], ["O", 0.1845, 0.6183, 0.6208], ["Ge", 0.187, 0.8693, 0.5228], ["Ca", 0.1529, 0.5398, 0.8502], ["O", 0.0715, 0.4627, 0.5145], ["Ca", 0.1592, 0.9978, 0.7378], ["Ca", 0.4952, 0.7407, 0.9049], ["Ca", 0.0969, 0.8069, 0.9105], ["Ca", 0.9272, 0.8349, 0.4677], ["Ca", 0.9252, 0.3632, 0.4582], ["O", 0.9199, 0.3906, 0.8931], ["O", 0.7845, 0.7109, 0.4353], ["O", 0.8796, 0.8888, 0.4026], ["Ca", 0.0528, 0.7836, 0.8142], ["O", 0.3809, 0.3965, 0.4053], ["O", 0.1181, 0.6139, 0.985], ["O", 0.5425, 0.3111, 0.4965], ["O", 0.2041, 0.8607, 0.8555], ["O", 0.7328, 0.4512, 0.7497], ["O", 0.4886, 0.3384, 0.7471], ["O", 0.6011, 0.8264, 0.5637], ["Ca", 0.6728, 0.3658, 0.5367], ["O", 0.9777, 0.9273, 0.7088], ["O", 0.0475, 0.0098, 0.4313], ["O", 0.003, 0.3986, 0.6544], ["O", 0.8216, 0.474, 0.5025], ["O", 0.1012, 0.1834, 0.6914], ["O", 0.9022, 0.3795, 0.985], ["O", 0.8962, 0.3233, 0.5578], ["Ca", 0.6144, 0.1463, 0.4694], ["Ca", 0.6011, 0.8381, 0.8295], ["O", 0.1706, 0.6313, 0.7931], ["Ca", 0.7046, 0.6479, 0.7507], ["O", 0.047, 0.9859, 0.789], ["O", 0.5572, 0.77, 0.4906], ["O", 0.2814, 0.3893, 0.8823], ["Ca", 0.7423, 0.7613, 0.9513], ["O", 0.2592, 0.7989, 0.5622], ["O", 0.6294, 0.1273, 0.983], ["Ca", 0.2096, 0.0591, 0.4633], ["O", 0.3551, 0.6328, 0.8676], ["Ge", 0.0045, 0.2907, 0.866], ["O", 0.0825, 0.2315, 0.9715], ["O", 0.4446, 0.591, 0.6065], ["O", 0.1773, 0.9762, 0.9522], ["Ca", 0.6822, 0.611, 0.4759], ["O", 0.0203, 0.6675, 0.6984], ["O", 0.0834, 0.0965, 0.6178], ["O", 0.329, 0.5897, 0.5004], ["O", 0.9812, 0.949, 0.8918], ["O", 0.8751, 0.39, 0.3957], ["O", 0.526, 0.5541, 0.4322], ["Ge", 0.187, 0.1485, 0.6494], ["O", 0.4075, 0.4448, 0.8217], ["O", 0.1016, 0.2043, 0.8935], ["O", 0.5339, 0.6758, 0.9654], ["O", 0.6214, 0.5621, 0.551], ["Ca", 0.1486, 0.5979, 0.4694], ["O", 0.624, 0.3746, 0.6017], ["Ca", 0.5314, 0.0671, 0.9213], ["Ca", 0.2898, 0.2684, 0.8206], ["O", 0.3064, 0.0855, 0.8436], ["O", 0.8232, 0.128, 0.6012], ["O", 0.4974, 0.1296, 0.6918], ["Ca", 0.031, 0.1974, 0.7798], ["Ca", 0.0962, 0.0418, 0.8518], ["Ca", 0.3305, 0.2402, 0.7192], ["Ca", 0.9633, 0.5329, 0.9352], ["Ca", 0.0009, 0.0698, 0.9419], ["Ca", 0.3941, 0.7537, 0.4554], ["O", 0.0791, 0.3597, 0.8259], ["O", 0.2402, 0.245, 0.4405], ["O", 0.9091, 0.7548, 0.7667], ["O", 0.084, 0.7546, 0.5077], ["Ca", 0.7104, 0.3442, 0.8974], ["O", 0.2779, 0.0292, 0.6695], ["Ge", 0.9343, 0.464, 0.5382], ["Ca", 0.3714, 0.6589, 0.7984], ["Ca", 0.1192, 0.5412, 0.7397], ["O", 0.794, 0.7931, 0.5134]]}, "definitions": "The barrier for holes is the channel's valence edge less the insulator's, and that for electrons is the insulator's conduction edge less the channel's. By our own rule, the glass's valence edge passes over one filled level for every 20 anions, which in oxides usually puts it 0.2 to 0.7 eV under the highest, and with nitrogen can put it further. Its conduction edge passes over up to as many empty levels that are spread over fewer than ten atoms.", "run_times": ["r²SCAN and HSE06 on the channel's crystal in our DFT code (8 atoms): 40 s on 16 vCPUs (AMD EPYC).", "melt, quench and vibrations of the glass with PET-MAD, 6 runs (110 atoms): 808 to 2,620 s each on 4 vCPUs (AMD EPYC, Intel Xeon).", "r²SCAN relaxation of the glass in our DFT code, 6 runs (110 atoms): 103 to 399 s each on 16 vCPUs (AMD EPYC).", "levels of the glass in our DFT code, once with HSE06 and twice with dielectric-dependent PBE0, 6 runs (110 atoms): 391 to 839 s each on 16 vCPUs (AMD EPYC, Intel Xeon).", "melt and quench of the insulator on the channel with PET-MAD, 10 runs (236 atoms): 780 to 1,781 s each on 16 vCPUs (AMD EPYC, Intel Xeon).", "r²SCAN relaxation of the stack in our DFT code, 10 runs (236 atoms): 218 to 435 s each on 16 vCPUs (AMD EPYC, Intel Xeon)."]}